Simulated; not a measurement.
{"formula": "LiBeAsO4", "space_group": "I-4", "property": "Bader charges", "method": {"name": "r²SCAN, with Bader's analysis of the density", "program": "our DFT code", "known_error": "In our tests on over 100 crystals, our DFT code's and VASP's mean charges of an element differed by 0.01 e in the median, and by about 0.3 e at most, in perchlorates, where our DFT code's match a calculation with all the electrons."}, "notes": ["A Bader charge is not an oxidation state: in a salt it's usually smaller, and in an alloy it also counts how the atoms share the space.", "Our own script averages the atoms' charges, and gives any maximum of the density on a bond between two like atoms of a non-metal or metalloid to those atoms.", "The remaining notes are on the crystal's structure and ground state.", "The gap in r²SCAN is typically 20 to 30% too narrow, by our tests."], "structure": {"cell": {"a": 4.497, "c": 7.336}, "sites": [["Li", "2a", 0, 0, 0], ["Be", "2c", 0, 0.5, 0.25], ["As", "2b", 0, 0, 0.5], ["O", "8g", 0.1771, 0.2605, 0.3745]], "relaxed_in": "r²SCAN", "starting_structure": "a calculated one from the Alexandria database"}, "values": {"mean_charges_e": {"Li": 0.91, "Be": 1.76, "As": 2.87, "O": -1.39}, "mean_basin_volumes_Å3": {"Li": 3.3, "Be": 1.3, "As": 7.5, "O": 15.5}}, "ground_state": {"method": "r²SCAN", "program": "our DFT code", "energy_above_hull_meV_per_atom": 0, "magnetic_order": "none"}, "run_times": {"this_property": ["Our DFT code, r²SCAN single point with Bader charges (7 atoms, 576 k-points): 15 s on 4 vCPUs (Intel Xeon)."]}}